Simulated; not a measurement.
{"formula": "Y5CS5", "space_group": "C2/m", "property": "orbital make-up of the electronic states", "method": {"name": "r²SCAN, with Löwdin's projections of the states", "program": "our DFT code", "known_error": "In our tests on 61 crystals, our DFT code and VASP agreed within 0.05 eV on a centre and 1 point on a share nine times in ten, but another choice of orbitals often changes a share by 10 to 60% of itself, and typically moves a centre by 0.1 eV, or by 0.3 for an early metal's d and 0.7 for a metal's p."}, "notes": ["Our DFT code projects the states on free atoms' orbitals, made orthogonal by Löwdin's method, and our own script averages over energy, so counts and shares are approximate.", "A shell's centre is the mean energy of the middle 80% of its filled states, over all its element's atoms, and its marks are the means around their 10% and 90% points. Its count includes its share of the bonds, so a formally empty shell has one too.", "Energies are from the Fermi level, and states are counted down to −17 eV. A shell may have gaps between its marks, so its centre is a mean and needn't be a level. Weight in a distant band can pull a mark far out, and the centre too.", "Densities of states are of both spins, and are converged to about 5%, except beside narrow peaks and in dips. Those at the Fermi level are averaged over about 0.1 eV, so beside a steep edge they take in its tail.", "The rest of the states lies in shells that aren't named, such as most elements' outer s, or in no orbital, as between the atoms. Most metals' empty p shells aren't projected on, so their neighbours' counts and shares take in part of that weight.", "The d shell of Y is wide enough to take in part of the neighbours' states, so its weight in the filled states and at the Fermi level can be too high."], "values": {"filled_shells": {"Y 4d": {"electrons_per_atom": 1.9, "centre_eV": null, "lower_mark_eV": null, "upper_mark_eV": -1.2}, "C 2p": {"electrons_per_atom": 3.4, "centre_eV": -2.15, "lower_mark_eV": -3.0, "upper_mark_eV": -1.8}, "S 3p": {"electrons_per_atom": 4.7, "centre_eV": -4.34, "lower_mark_eV": -5.5, "upper_mark_eV": -3.1}}, "states_at_the_fermi_level_per_eV_per_atom": 0.19, "mean_states_per_eV_per_atom_in_ranges_from_the_fermi_level": {"−1.5 to 0 eV": 0.061, "−0.3 to 0 eV": 0.17, "0 to 0.3 eV": 0.23, "0 to 1.5 eV": 0.31}, "shares_at_the_fermi_level_percent": {"Y 4d": 85, "S 3p": 7, "C 2p": 3, "the rest": 4}, "states_at_the_fermi_level_per_eV_per_atom_of_its_element": {"Y 4d": 0.36, "C 2p": 0.062, "S 3p": 0.03}}, "structure": {"cell": {"a": 12.296, "b": 5.447, "c": 7.667, "beta": 108.57}, "sites": [["Y", "2a", 0, 0, 0], ["Y", "4i", 0.3452, 0, 0.6857], ["Y", "4i", 0.351, 0, 0.1612], ["C", "2b", 0, 0.5, 0], ["S", "2d", 0, 0.5, 0.5], ["S", "4i", 0.1692, 0, 0.8371], ["S", "4i", 0.1758, 0, 0.3306]], "relaxed_in": "r²SCAN", "starting_structure": "a calculated one from the Alexandria database"}, "ground_state": {"method": "r²SCAN", "program": "our DFT code", "energy_above_hull_meV_per_atom": 19, "magnetic_order": "none"}, "notes_on_the_results": {"notes": ["Part of Y 4d lies far down, among the s bands, which pull its lower mark down to −11.8 eV, and can pull its centre too, which comes out at −4.39 eV, so neither is given as a value.", "Within 1.5 eV of the Fermi level the density of states, per eV and atom and averaged over about 0.1 eV, is highest (0.43) at the upper end of that range. Unaveraged, it is under 0.002, as in a gap or a very light band, from about −1.54 to −0.79 eV.", "The remaining notes are on the crystal's structure and ground state.", "The ground state's Fermi level lies about 0.8 eV above a gap of about 0.7 eV, with 1 electron between them for every 11 atoms."]}, "run_times": {"this_property": ["Our DFT code, r²SCAN single point with density of states (11 atoms, 245 k-points, 1,521-point k-mesh for the density of states): 35 s on 16 vCPUs (Intel Xeon)."]}}